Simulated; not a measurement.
{"formula": "Tl2AgICl4", "space_group": "P2/m", "property": "effective masses", "method": {"name": "r²SCAN+rVV10 without spin–orbit coupling or phonons, as the bare bands' conductivity masses, averaged over each edge's carriers at 300 K", "program": "The DFT code and BoltzTraP2 26.3.1", "known_error": "In our tests against HSE06 with spin–orbit coupling, r²SCAN's mean masses were 8% off for the electrons of 12 semiconductors and 13% off for the holes of nine, which were mostly too light."}, "notes": ["A carrier's mass is the harmonic mean over directions.", "The distance to the next band is the least at one k-point, among the states within 0.1 eV of the edge.", "Spin–orbit coupling on its heavy atoms can change the masses markedly.", "Coordinates of k are in the reciprocal axes of the conventional cell.", "The remaining notes are on the crystal's structure and ground state.", "r²SCAN+rVV10 puts Cu's and Ag's filled d levels too high, so such a compound's gap is typically 1 to 2 eV too narrow, and can close.", "With spin–orbit coupling a gap in r²SCAN+rVV10 is usually too narrow, so it needn't be nearer the real one than the gap without."], "caution": "The crystal's structure or ground state is in some doubt; see the notes after the results.", "values": {"electron_mass_mₑ": 0.41, "electron_masses_by_direction_mₑ": {"along [10−1]": 0.15, "along b": 3.6, "at 25° from the normal to the bc plane": 6.6}, "electron_density_of_states_mass_mₑ": 1.5, "effective_density_of_conduction_states_at_300_K_per_cm3": 4.5e+19, "conduction_bottom_at": "Γ", "distance_to_the_next_conduction_band_eV": 1.99, "hole_mass_mₑ": 1.8, "hole_masses_by_direction_mₑ": {"at 10° from c": 1.2, "at 10° from the normal to the bc plane": 2.1, "along b": 2.5}, "hole_density_of_states_mass_mₑ": 3.8, "effective_density_of_valence_states_at_300_K_per_cm3": 1.8e+20, "valence_top_at": "zone-boundary point k = (0.5, 0.5, 0)", "distance_to_the_next_valence_band_eV": 0.0}, "structure": {"cell": {"a": 4.935, "b": 5.75, "c": 8.421, "beta": 111.19}, "sites": [["Tl", "1a", 0, 0, 0], ["Tl", "1f", 0, 0.5, 0.5], ["Ag", "1e", 0.5, 0.5, 0], ["I", "1g", 0.5, 0, 0.5], ["Cl", "2m", -0.3024, 0, 0.2572], ["Cl", "2n", -0.2612, 0.5, 0.7989]], "relaxed_in": "r²SCAN+rVV10", "starting_structure": "a calculated one from the Alexandria database"}, "ground_state": {"method": "r²SCAN+rVV10", "program": "dft", "energy_above_hull_meV_per_atom": 91, "magnetic_order": "none"}, "notes_on_the_results": {"notes": ["The remaining notes are on the crystal's structure and ground state.", "The crystal's relaxation moved far from the starting structure."]}, "run_times": {"this_property": ["r²SCAN+rVV10 single point with band energies, 2 runs (8 atoms, 40 k-points): 13 s (bands at 46 k-points) and 22 s (bands at 74 k-points) on 4 vCPUs (Intel Xeon).", "r²SCAN+rVV10 single point with band energies, 4 runs (8 atoms, 40 k-points): from 6 s (bands at 320 k-points) to 15 s (bands at 292 k-points) on 16 vCPUs, summing to 40 s.", "BoltzTraP2, band interpolation and Boltzmann transport (8 atoms, 4 bands, 632 irreducible k-points): 30 s on 4 vCPUs (AMD EPYC).", "Together these used 15 vCPU-minutes."]}}